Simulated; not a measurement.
{"formula": "RbKCa2Sb2", "space_group": "P4mm", "property": "band gap", "method": {"name": "HSE06, without phonons or spin–orbit coupling, but for the values that name the coupling", "program": "dft", "known_error": "In our tests on 150 semiconductors to which it gave 1 to 4 eV, HSE06 missed the measured gap by 0.3 eV on average, and was up to about 1 eV too narrow in ionic ones."}, "notes": ["HSE06's band edges were sought on its k-mesh, at points where the ground state's bands lie at or near their edges, and where its own levels pointed to a narrower gap. So a place that symmetry doesn't fix is usually taken from those bands, and is only rough.", "The change that spin–orbit coupling makes to the gap is from HSE06 made self-consistent with it.", "Coordinates of k are in the reciprocal axes of the conventional cell."], "values": {"band_gap_eV": 2.18, "gap_type": "indirect", "valence_top_at": "near k = (0.26, 0.26, 0.5)", "conduction_bottom_at": "M", "least_direct_gap_eV": 2.32, "least_direct_gap_at": "M", "band_gap_with_spin_orbit_eV": 2.14, "least_direct_gap_with_spin_orbit_eV": 2.23}, "structure": {"cell": {"a": 5.326, "c": 8.325}, "sites": [["Rb", "1a", 0, 0, 0], ["K", "1b", 0.5, 0.5, 0.2687], ["Ca", "2c", 0.5, 0, 0.6345], ["Sb", "1a", 0, 0, 0.4344], ["Sb", "1b", 0.5, 0.5, 0.8367]], "relaxed_in": "r²SCAN+rVV10", "starting_structure": "a calculated one from the Open Quantum Materials Database"}, "ground_state": {"method": "r²SCAN+rVV10", "program": "dft", "energy_above_hull_meV_per_atom": 8, "band_gap_eV": 1.91, "band_gap_with_spin_orbit_eV": 1.87, "magnetic_order": "none"}, "run_times": {"this_property": ["HSE06 single point with band energies, 2 runs (6 atoms): 10 s (18 k-points, bands at 2 k-points) and 23 s (75 k-points, bands at 7 k-points) on 16 vCPUs (Intel Xeon).", "HSE06+SOC single point with band energies (6 atoms, 18 k-points, bands at 2 k-points): 49 s on 16 vCPUs (Intel Xeon).", "Together these used 22 vCPU-minutes."]}}